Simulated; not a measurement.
{"formula": "Sr2Ca2P2O", "space_group": "I4/mmm", "property": "relaxed structure and formation energy", "method": {"name": "r²SCAN", "program": "dft", "known_error": "On compounds other than oxides and halides in our tests, it missed measured formation enthalpies by 0.06 eV per atom and volumes by 1.6% on average. Its competing phases and elements may have used any of our builds. Put on one zero, their energies agreed within 0.13 meV per atom in nine of ten, but about one magnetic run in fifty ended in another state."}, "notes": ["A learned potential took the relaxation's first steps, and DFT finished it. No distortion of lower symmetry was looked for, except any that an order of spins or orbitals brings, so the crystal may be unstable against one.", "The hull is built from a list of measured and predicted phases of these elements, in the same method. Most of those were relaxed by a learned potential and then loosely by DFT, which in a few left the potential's cell as it was.", "The formation energy is relative to fcc Sr (ferromagnetic in r²SCAN, unlike the real metal; the moments lower that metal by about 8 meV per Sr atom), fcc Ca, black P (measured enthalpies usually start from red P or else from white P, which lies higher) and O₂ molecules.", "Our list of phases has no other structure of this formula, so none was compared.", "The gap in r²SCAN is typically 20 to 30% too narrow, by our tests."], "values": {"formation_energy_eV_per_atom": -1.93, "energy_above_hull_meV_per_atom": 0, "cohesive_energy_eV_per_atom": 4.41, "band_gap_eV": 1.51, "gap_is_direct": true, "least_direct_gap_eV": 1.51, "density_g_per_cm3": 3.37, "volume_Å3_per_atom": 23.48, "magnetic_order": "none", "dimensions_of_bonding": 3, "is_polar": false, "nearest_neighbours_Å": {"Ca–O": 2.28, "Sr–O": 2.71, "Ca–P": 3.08}, "neighbours": {"Sr": "1 O at 2.71 Å and 5 P (1 at 3.12 and 4 at 3.29 Å) [SrOP₅ octahedron, angles 79 to 101°]", "Ca": "2 O at 2.28 Å (180° apart) and 4 P at 3.08 Å [CaO₂P₄ octahedron, angles 84 to 96°]", "P": "4 Ca at 3.08 Å and 5 Sr (1 at 3.12 and 4 at 3.29 Å)", "O": "4 Ca at 2.28 Å and 2 Sr at 2.71 Å"}, "shortest_distances_of_other_pairs_Å": {"Ca–Ca": 3.22, "Sr–Ca": 3.54}, "lowest_mixture_of_other_formulas": [{"formula": "Sr3P2", "space_group": "I-42d", "share_of_atoms": 0.357, "formation_energy_eV_per_atom": -1.259, "structure_is_from": "the Materials Project"}, {"formula": "SrCa2P2", "space_group": "P-3m1", "share_of_atoms": 0.357, "formation_energy_eV_per_atom": -1.351, "structure_is_from": "Alexandria"}, {"formula": "CaO", "space_group": "Fm-3m", "share_of_atoms": 0.286, "formation_energy_eV_per_atom": -3.219, "structure_is_from": "the Materials Project"}], "energy_above_that_mixture_meV_per_atom": -78}, "structure": {"cell": {"a": 4.56, "c": 15.808}, "sites": [["Sr", "4e", 0, 0, 0.1716], ["Ca", "4c", 0, 0.5, 0], ["P", "4e", 0, 0, 0.369], ["O", "2a", 0, 0, 0]], "relaxed_in": "r²SCAN", "before_relaxation": {"source": "a calculated one, made by putting other elements into a structure from the Materials Project or the Crystallography Open Database and relaxing it with the learned potential PET-OMat", "space_group": "I4/mmm", "cell": {"a": 4.582, "c": 15.88}, "sites": [["Sr", "4e", 0, 0, 0.1724], ["Ca", "4c", 0, 0.5, 0], ["P", "4e", 0, 0, 0.3688], ["O", "2a", 0, 0, 0]]}}, "notes_on_the_results": {"notes": ["Through its 5 P and 1 O, Sr shares faces with 4 Ca, edges with 8 Sr, and corners with 5 Sr (Sr–O/P–Sr 157 to 180°) and 12 Ca. Through its 4 P and 2 O, Ca shares faces with 4 Sr and 4 Ca, edges with 2 Ca, and corners with 12 Sr and 2 Ca (Ca–O–Ca 180°).", "The relaxed crystal is itself among the listed phases, one from Alexandria.", "No moments survive from a start with parallel spins.", "The band gap is direct, at the zone-boundary point k = (0, 0, 1). Here k is in the reciprocal axes of the conventional cell."]}, "run_times": {"relaxation_and_ground_state": ["The learned potential PET-MAD, first guess at the structure, which DFT may not use (7 atoms): 14 s on 4 vCPUs (AMD EPYC).", "r²SCAN single point, 2 runs (7 atoms): 6 s (243 k-points) and 7 s (75 k-points, spin-polarised) on 4 vCPUs (AMD EPYC).", "r²SCAN relaxation (7 atoms, 75 k-points, 4 steps): 8 s on 4 vCPUs (AMD EPYC).", "r²SCAN single point with band energies, 6 runs (7 atoms, 75 k-points): from 5 s (bands at 3 k-points) to 7 s (bands at 6 k-points) on 4 vCPUs (AMD EPYC), summing to 37 s.", "Together these used 4.8 vCPU-minutes."]}}